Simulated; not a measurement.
{"formula": "Rb2CeScS4", "space_group": "P2/m", "property": "magnetic ground state among collinear orders", "method": {"name": "r²SCAN+rVV10", "program": "dft", "known_error": "On compounds of Ce, Yb and the actinides in our tests, it told rightly whether a magnet has a net moment or is an antiferromagnet in 29 of 41, and gave moments to 30 of 43 that have no magnetic order. Its competing phases and elements may have used any of our builds. Put on one zero, their energies agreed within 0.13 meV per atom in nine of ten, but about one magnetic run in fifty ended in another state."}, "notes": ["The moments are spins alone, and a site's is that within a sphere whose radius is about 0.4 of its atom's shortest bond.", "r²SCAN leaves the 4f electron of trivalent Ce at the Fermi level, which can make an insulator a metal. A partly filled 4f shell has several states in r²SCAN, and a calculation can end in one that is up to 0.1 eV per atom above the lowest.", "Beside the open 4f shell of trivalent Ce, Eu or Yb, the gap in r²SCAN+rVV10 usually opens at the 4f levels, and was 4 to 8 times too narrow in our tests on five oxides.", "The moment on Ce is the spin alone, without the orbital moment, which opposes the spin and is usually larger."], "caution": "Some of these results are doubtful; see the notes after them.", "structure": {"cell": {"a": 7.006, "b": 4.039, "c": 7.931, "beta": 106.95}, "sites": [["Rb", "1a", 0, 0, 0], ["Rb", "1e", 0.5, 0.5, 0], ["Ce", "1f", 0, 0.5, 0.5], ["Sc", "1g", 0.5, 0, 0.5], ["S", "2m", 0.2533, 0, 0.6949], ["S", "2n", 0.289, 0.5, 0.3126]], "relaxed_in": "r²SCAN+rVV10", "starting_structure": "a calculated one from the Alexandria database"}, "values": {"magnetic_order": "ferromagnetic", "kind_of_order_is_decided_in_this_method": false, "net_moment_μB_per_formula_unit": 1.0, "magnetisation_T": 0.054, "site_moments_μB": {"Ce": 0.98}, "list_of_orders": [{"order": "spins opposed in all of the Ce–Ce pairs at 4.05 Å, none at 7.00 Å and all at 7.93 Å", "energy_meV_per_magnetic_atom": -1.5}, {"order": "spins opposed in all of the Ce–Ce pairs at 4.05 Å, all at 7.00 Å and half at 7.93 Å", "energy_meV_per_magnetic_atom": -0.3}, {"order": "parallel spins", "energy_meV_per_magnetic_atom": 0}, {"order": "spins opposed in all of the Ce–Ce pairs at 4.05 Å, none at 7.00 Å and none at 7.93 Å", "energy_meV_per_magnetic_atom": 0.2}]}, "ground_state": {"method": "r²SCAN+rVV10", "program": "dft", "energy_above_hull_meV_per_atom": 34}, "notes_on_the_results": {"notes": ["By their coarse meshes of k-points, the list's energies can be several meV off.", "The magnetic order is undecided, since the lowest states are too close to rank with confidence. One of them has opposed spins and no net moment, and the values are for another.", "This is the lowest state found from 13 collinear starts. The list's distances and energies, per Ce, are from rougher runs with fewer k-points, on the structure relaxed from parallel spins. With the two compared states relaxed and with the full k-points, the best other state lies 0.2 meV per Ce higher. The gap depends on the order: in r²SCAN+rVV10 and on the same k-points, another state, with opposed spins and no net moment, has a gap that is 0.07 eV wider. The list leaves out further states, from +0.2 up."]}}